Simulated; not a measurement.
{"formula": "HfTiAs2", "space_group": "P-6m2", "property": "orbital make-up of the electronic states", "method": {"name": "r²SCAN, with Löwdin's projections of the states", "program": "our DFT code", "known_error": "In our tests on 61 crystals, our DFT code and VASP agreed within 0.05 eV on a centre and 1 point on a share nine times in ten, but another choice of orbitals often changes a share by 10 to 60% of itself, and typically moves a centre by 0.1 eV, or by 0.3 for an early metal's d and 0.7 for a metal's p."}, "notes": ["Our DFT code projects the states on free atoms' orbitals, made orthogonal by Löwdin's method, and our own script averages over energy, so counts and shares are approximate.", "A shell's centre is the mean energy of the middle 80% of its filled states, over all its element's atoms, and its marks are the means around their 10% and 90% points. Its count includes its share of the bonds, so a formally empty shell has one too.", "Energies are from the Fermi level, and states are counted down to −17 eV. A shell may have gaps between its marks, so its centre is a mean and needn't be a level. Weight in a distant band can pull a mark far out, and the centre too.", "Densities of states are of both spins, and are converged to about 5%, except beside narrow peaks and in dips. Those at the Fermi level are averaged over about 0.1 eV, so beside a steep edge they take in its tail.", "The rest of the states lies in shells that aren't named, such as most elements' outer s, or in no orbital, as between the atoms. Most metals' empty p shells aren't projected on, so their neighbours' counts and shares take in part of that weight.", "These states are calculated without spin–orbit coupling, which would split Hf 5d."], "structure": {"cell": {"a": 3.723, "c": 12.353}, "sites": [["Hf", "2g", 0, 0, 0.3621], ["Ti", "2h", "1/3", "2/3", 0.1278], ["As", "1a", 0, 0, 0], ["As", "1d", "1/3", "2/3", 0.5], ["As", "2i", "2/3", "1/3", 0.2374]], "relaxed_in": "r²SCAN", "starting_structure": "a calculated one from the Open Quantum Materials Database"}, "values": {"filled_shells": {"Hf 5d": {"electrons_per_atom": 3.1, "centre_eV": null, "lower_mark_eV": null, "upper_mark_eV": -0.6}, "Ti 3d": {"electrons_per_atom": 2.9, "centre_eV": -2.5, "lower_mark_eV": -6.3, "upper_mark_eV": -0.4}, "As 4s": {"electrons_per_atom": 1.5, "centre_eV": -11.91, "lower_mark_eV": -13.0, "upper_mark_eV": -10.0}, "As 4p": {"electrons_per_atom": 3.8, "centre_eV": -3.97, "lower_mark_eV": -5.9, "upper_mark_eV": -2.3}}, "states_at_the_fermi_level_per_eV_per_atom": 0.39, "mean_states_per_eV_per_atom_in_ranges_from_the_fermi_level": {"−1.5 to 0 eV": 0.35, "−0.3 to 0 eV": 0.34, "0 to 0.3 eV": 0.42, "0 to 1.5 eV": 0.96}, "shares_at_the_fermi_level_percent": {"Ti 3d": 61, "Hf 5d": 30, "As 4p": 5, "the rest": 4}, "states_at_the_fermi_level_per_eV_per_atom_of_its_element": {"Hf 5d": 0.47, "Ti 3d": 0.96, "As 4s": 0.003, "As 4p": 0.041}}, "ground_state": {"method": "r²SCAN", "program": "our DFT code", "energy_above_hull_meV_per_atom": 3, "magnetic_order": "none"}, "notes_on_the_results": {"notes": ["Part of Hf 5d lies far down, among the s bands, which pull its lower mark down to −9.4 eV, and can pull its centre too, which comes out at −3.51 eV, so neither is given as a value.", "Within 1.5 eV of the Fermi level the density of states, per eV and atom and averaged over about 0.1 eV, is highest (1.55) at +1.35 eV. Within 1.5 eV of the Fermi level it is lowest (0.17) at the lower end of that range."]}, "run_times": {"this_property": ["Our DFT code, r²SCAN single point with density of states (8 atoms, 363 k-points, 2,400-point k-mesh for the density of states): 60 s on 4 vCPUs (AMD EPYC)."]}}